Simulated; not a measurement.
{"formula": "Co2RuTa4Se12", "space_group": "C2/m", "property": "orbital make-up of the electronic states", "method": {"name": "r²SCAN+rVV10, with Löwdin's projections of the states", "program": "our DFT code", "known_error": "In our tests on 61 crystals, our DFT code and VASP agreed within 0.05 eV on a centre and 1 point on a share nine times in ten, but another choice of orbitals often changes a share by 10 to 60% of itself, and typically moves a centre by 0.1 eV, or by 0.3 for an early metal's d and 0.7 for a metal's p."}, "notes": ["Our DFT code projects the states on free atoms' orbitals, made orthogonal by Löwdin's method, and our own script averages over energy, so counts and shares are approximate.", "A shell's centre is the mean energy of the middle 80% of its filled states, over all its element's atoms, and its marks are the means around their 10% and 90% points. Its count includes its share of the bonds, so a formally empty shell has one too.", "Energies are from the Fermi level, and states are counted down to −12 eV, or −17 for Ta 5d and Se 4p. A shell may have gaps between its marks, so its centre is a mean and needn't be a level. Weight in a distant band can pull a mark far out, and the centre too.", "Densities of states are of both spins, and are converged to about 5%, except beside narrow peaks and in dips. Those at the Fermi level are averaged over about 0.1 eV, so beside a steep edge they take in its tail.", "The rest of the states lies in shells that aren't named, such as most elements' outer s, or in no orbital, as between the atoms. Most metals' empty p shells aren't projected on, so their neighbours' counts and shares take in part of that weight.", "These states are calculated without spin–orbit coupling, which would split Se 4p and Ta 5d.", "The remaining notes are on the crystal's structure and ground state.", "The magnetic orders were compared without spin–orbit coupling, which is strong on Ru, and can change which is lowest.", "r²SCAN+rVV10 can give a metal moments that are too large, or that the real one lacks, and can choose the wrong order."], "caution": "The crystal's structure or ground state is in some doubt; see the notes after the results.", "values": {"filled_shells": {"Co 3d": {"electrons_per_atom": 7.8, "centre_eV": -1.92, "lower_mark_eV": -4.1, "upper_mark_eV": -0.8}, "Ru 4d": {"electrons_per_atom": 6.9, "centre_eV": -2.42, "lower_mark_eV": -4.8, "upper_mark_eV": -0.5}, "Ta 5d": {"electrons_per_atom": 3.9, "centre_eV": null, "lower_mark_eV": null, "upper_mark_eV": -0.9}, "Se 4p": {"electrons_per_atom": 4.3, "centre_eV": -3.49, "lower_mark_eV": -5.7, "upper_mark_eV": -1.2}}, "states_at_the_fermi_level_per_eV_per_atom": 0.22, "mean_states_per_eV_per_atom_in_ranges_from_the_fermi_level": {"−1.5 to 0 eV": 0.7, "−0.3 to 0 eV": 0.26, "0 to 0.3 eV": 0.26, "0 to 1.5 eV": 0.36}, "shares_at_the_fermi_level_percent": {"Ru 4d": 39, "Ta 5d": 25, "Se 4p": 24, "Co 3d": 8, "the rest": 5}, "states_at_the_fermi_level_per_eV_per_atom_of_its_element": {"Co 3d": 0.16, "Ru 4d": 1.67, "Ta 5d": 0.26, "Se 4p": 0.084}}, "structure": {"cell": {"a": 13.265, "b": 3.375, "c": 19.212, "beta": 110.72}, "sites": [["Co", "4i", 0.2308, 0, 0.2831], ["Ru", "2a", 0, 0, 0], ["Ta", "4i", 0.255, 0, 0.5947], ["Ta", "4i", 0.3783, 0, 0.8539], ["Se", "4i", 0.0374, 0, 0.8845], ["Se", "4i", 0.1308, 0, 0.4486], ["Se", "4i", 0.194, 0, 0.0722], ["Se", "4i", 0.1869, 0, 0.7638], ["Se", "4i", 0.3811, 0, 0.3955], ["Se", "4i", 0.3998, 0, 0.7222]], "relaxed_in": "r²SCAN+rVV10", "starting_structure": "a calculated one from the Open Quantum Materials Database"}, "ground_state": {"method": "r²SCAN+rVV10", "program": "our DFT code", "energy_above_hull_meV_per_atom": 44, "magnetic_order": "ferromagnetic", "kind_of_order_is_decided_in_this_method": false}, "notes_on_the_results": {"notes": ["Part of Ta 5d lies far down, among the s bands, which pull its lower mark down to −9.2 eV, and can pull its centre too, which comes out at −3.35 eV, so neither is given as a value.", "Within 1.5 eV of the Fermi level the density of states, per eV and atom and averaged over about 0.1 eV, is highest (1.14) at −1.20 eV. Within 1.5 eV of the Fermi level it is lowest (0.16) at +0.55 eV.", "The remaining notes are on the crystal's structure and ground state.", "The magnetic order is undecided, since the lowest states are too close to rank with confidence."]}, "run_times": {"this_property": ["Our DFT code, r²SCAN+rVV10 single point with density of states, 2 runs (19 atoms, 20×20×20 k-mesh for the density of states, spin-polarised): 26 min (11×11×11 k-mesh) and 50 min (16×16×16 k-mesh) on 32 vCPUs (Intel Xeon)."]}}